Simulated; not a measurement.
{"formula": "CoIrZnAl", "space_group": "F-43m", "property": "magnetic ground state among collinear orders", "method": {"name": "r²SCAN", "program": "dft", "known_error": "On metals of V to Ni other than oxides and halides in our tests, it told rightly whether a magnet has a net moment or is an antiferromagnet in 82 of 96, made strong magnets' net moments 14% too large on average, and gave moments to 13 of 22 that have no magnetic order. Its competing phases and elements may have used any of our builds. Put on one zero, their energies agreed within 0.13 meV per atom in nine of ten, but about one magnetic run in fifty ended in another state."}, "notes": ["The moments are spins alone, and a site's is that within a sphere whose radius is about 0.4 of its atom's shortest bond.", "The values with spin–orbit coupling rest on a further run, with no atom moved and the spins started along c. All the others leave it out.", "r²SCAN puts the magnetic metals Cr, Fe and Co too low in energy beside many of their compounds, so one that has been made can seem unstable, most of all where that element is among its competing phases.", "Plain r²SCAN's moments in the antiferromagnetic metals that we tested were about right where the measured ones are large, but 1 to 2 μB too high where those are about 2 μB or less. Plain r²SCAN also gives moments, small or large, to many metals that have no magnetic order."], "caution": "Some of these results are doubtful; see the notes after them.", "values": {"magnetic_order": "antiferromagnetic", "kind_of_order_is_decided_in_this_method": true, "net_moment_μB_per_formula_unit": 0.0, "site_moments_μB": {"Co": [1.25, -1.25]}, "with_spin_orbit": {"sizes_of_spin_moments_μB": {"Co": 1.23}}, "without_it_on_the_same_k_points": {"sizes_of_spin_moments_μB": {"Co": 1.24}}, "list_of_orders": [{"order": "the ground state's order (spins opposed in half of the Co–Co pairs at 4.14 Å)", "energy_meV_per_magnetic_atom": -114}, {"order": "no moments", "energy_meV_per_magnetic_atom": 0}]}, "structure": {"cell": {"a": 5.894}, "sites": [["Co", "4a", 0, 0, 0], ["Ir", "4b", 0.5, 0.5, 0.5], ["Zn", "4c", 0.25, 0.25, 0.25], ["Al", "4d", 0.75, 0.75, 0.75]], "relaxed_in": "r²SCAN", "starting_structure": "a calculated one from the Open Quantum Materials Database"}, "ground_state": {"method": "r²SCAN", "program": "dft", "energy_above_hull_meV_per_atom": 75}, "notes_on_the_results": {"notes": ["By their coarse meshes of k-points, the list's energies can be several meV off.", "Spins are opposed in half of the Co–Co pairs at 4.17 Å and in all at 5.89 Å. The spins form alternating (111) layers, 3.4 Å apart. Only some starts reach its moments, and DFT often gives such a metal moments that the real one lacks, so this one's may not be real.", "This is the lowest state found from six collinear starts. The list's distances and energies, per Co, are from rougher runs with fewer k-points, on the structure relaxed from parallel spins. With the two compared states relaxed and with the full k-points, this state lies 133 meV per Co below the state without moments."]}}